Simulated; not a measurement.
{"formula": "KAgHfTe2Se", "space_group": "P2_1/m", "property": "point defect", "of": {"defect": "Te on Se's site"}, "method": {"name": "r²SCAN+rVV10 supercell at one k-point, searched from several starting structures in PBEsol, corrected for its size, and set against HSE06's band edges", "program": "VASP 6.6.1, with our DFT code for the band edges and the permittivity, and pydefect 0.10.1 for the correction"}, "notes": ["An electron that might trap itself beside it wasn't sought. Only the nearest neighbours are listed, so longer bonds may be left out.", "The remaining notes are on the crystal's structure and ground state.", "r²SCAN+rVV10 puts Cu's and Ag's filled d levels too high, so such a compound's gap is typically 0.6 to 1.1 eV too narrow, and can close."], "caution": "Some of these results are doubtful; see the notes after them.", "values": {"host_band_gap_eV": 0.62, "stable_charges": [0], "transition_levels": [], "formation_energy_with_fermi_level_at_valence_band_top_eV": {"0": 0.19}, "formation_energy_with_fermi_level_in_mid_gap_eV": 0.19, "growth_for_these_energies": {"favours_the_defect": "most", "chemical_potentials_from_elements_at_0_K_eV": {"Te": 0.0, "Se": -0.85}, "in_equilibrium_with": ["solid KAgHfTe₃ from OQMD"]}, "opposite_growth": {"chemical_potentials_from_elements_at_0_K_eV": {"Te": -0.07, "Se": -0.69}, "in_equilibrium_with": ["solid HfSe₂ from the Materials Project", "solid KAg₃Te₂ from the Materials Project", "solid K₂HfSe₃ from OQMD"], "adds_to_formation_energy_eV": 0.23}}, "structure": {"cell": {"a": 8.557, "b": 4.096, "c": 10.297, "beta": 109.94}, "sites": [["K", "2e", 0.2404, 0.25, 0.2254], ["Ag", "2e", 0.4261, 0.25, 0.8989], ["Hf", "2e", 0.8219, 0.25, 0.3454], ["Te", "2e", 0.4067, 0.25, 0.6268], ["Te", "2e", 0.7803, 0.25, 0.0597], ["Se", "2e", 0.9594, 0.25, 0.627]], "relaxed_in": "r²SCAN+rVV10", "starting_structure": "a calculated one from the Open Quantum Materials Database"}, "ground_state": {"method": "r²SCAN+rVV10", "program": "our DFT code", "energy_above_hull_meV_per_atom": 0, "magnetic_order": "none"}, "notes_on_the_results": {"notes": ["Charges from +2 to −2 were calculated, in a supercell of 48 atoms whose images lie 10.9 Å apart. There, at one mean-value k-point, away from Γ, VASP relaxed 15 defect structures with PBEsol, and then, with r²SCAN+rVV10, the best at each charge that the defect held. A relaxation stops, often at its first step in the second functional, once it is predicted to gain under 4 meV more in the first or 8 meV in the second, and that gain is counted. One that runs out of steps may have up to 50 meV left. The size correction (after Kumagai and Oba) uses a static permittivity of 9 to 25 by axis, from our DFT code's perturbation theory with r²SCAN. That functional gives this crystal a direct gap of only 0.35 eV, so the permittivity is a rough one, from a coarse k-mesh that avoids the points of high symmetry.", "Aligned by the mean electrostatic potential, HSE06's valence-band top lies 0.20 eV below r²SCAN+rVV10's, and its conduction-band bottom 0.16 eV above r²SCAN+rVV10's, whose gap is 0.27 eV with the supercell's settings. These values leave out spin–orbit coupling, which narrows the ground state's gap by 0.04 eV. Unless it is said below, a deep level stays put while those edges move, so its depth changes by that edge's shift.", "The defect is neutral at every Fermi level, with no level in the gap.", "At a charge of 0, it has 3 Hf at 2.90 Å and 2 K at 3.34 Å, where Se had 3 Hf at 2.73 Å and 2 K at 3.35 Å."], "on_the_method": {"known_error": "This sort of defect wasn't checked systematically, but donors' levels deeper than 0.1 eV were 0.4 eV from measured ones on average, and anion vacancies' 0.6 eV; formation energies were 0.5 eV off for Schottky and Frenkel pairs, nearly all in halides, and a like calculation of neutral oxygen vacancies was 0.8 eV off."}}, "run_times": {"this_property": ["Our DFT code, r²SCAN single point, 2 runs (12 atoms): 18 s (32 k-points) and 43 s (120 k-points) on 4 vCPUs (Intel Xeon).", "Our DFT code, r²SCAN single point with band energies, 2 runs (12 atoms, 72 k-points): 15 s (bands at 120 k-points) and 21 s (bands at 37 k-points) on 16 vCPUs.", "Our DFT code, r²SCAN single point with band energies (12 atoms, 70 k-points, bands at 4 k-points): 27 s on 4 vCPUs (Intel Xeon).", "Our DFT code, HSE06 single point with band energies, 2 runs (12 atoms, 48 k-points): 6.0 min (bands at 3 k-points) and 6.5 min (bands at 5 k-points) on 16 vCPUs (Intel Xeon).", "Our DFT code, HSE06 single point (12 atoms, 48 k-points): 2.9 min on 16 vCPUs (Intel Xeon).", "Our DFT code, r²SCAN DFPT permittivity and Born charges with their ground state (12 atoms, 30 k-points): 5.8 min on 16 vCPUs (Intel Xeon).", "Our DFT code, r²SCAN DFPT Γ-point phonons with their ground state (12 atoms, 30 k-points): 23 min on 16 vCPUs (Intel Xeon).", "pydefect, finite-size charge corrections, 12 runs: 2 to 3 s each on 4 vCPUs, summing to 27 s.", "Its runs, timed or not, include those on the perfect crystal, and any on an element, but not those behind its hull of competing phases."]}}